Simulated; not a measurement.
{"formula": "BaAuI6", "space_group": "P-1", "property": "plasma frequency and Fermi velocity", "method": {"name": "r²SCAN+rVV10", "program": "The DFT code and BoltzTraP2 26.3.1", "known_error": "In our tests on 28 metals, its plasma frequencies missed the measured ones by 13% in the median and were mostly too high, most of all in the magnets Fe and FeSn, at 1.7 and 2.6 times the measured."}, "notes": ["BoltzTraP2 interpolated the bands from 2551 irreducible k-points. The sums over the Fermi surface are at 300 K, without spin–orbit coupling. The plasma frequency is Drude's, unscreened. All electrons are taken to have one mean free path λ, which isn't calculated. Correlations that make electrons heavier are left out."], "caution": "Some of these results are doubtful; see the notes after them.", "values": {"plasma_frequency_eV": 2.55, "rms_fermi_velocity_1e5_m_per_s": 7.36, "resistivity_times_mean_free_path_1e-16_ohm_m2": 73.9, "lowest_plasma_frequency_eV": 0.51, "highest_plasma_frequency_eV": 4.32, "resistivity_times_mean_free_path_along_best_axis_1e-16_ohm_m2": 29.0, "resistivity_times_mean_free_path_along_worst_axis_1e-16_ohm_m2": 476}, "structure": {"cell": {"a": 6.532, "b": 6.467, "c": 8.372, "alpha": 73.47, "beta": 73.39, "gamma": 90.36}, "sites": [["Ba", "1a", 0, 0, 0], ["Au", "1f", 0.5, 0, 0.5], ["I", "2i", 0.174, 0.2424, 0.5337], ["I", "2i", 0.2482, 0.5062, -0.0016], ["I", "2i", 0.428, 0.8947, 0.2362]], "relaxed_in": "r²SCAN+rVV10", "starting_structure": "a calculated one from the Alexandria database"}, "ground_state": {"method": "r²SCAN+rVV10", "program": "dft", "energy_above_hull_meV_per_atom": 66, "magnetic_order": "none"}, "notes_on_the_results": {"notes": ["The plasma frequency is 4.32 eV along a, 0.71 at 12° from [011] and 0.51 at 24° from [01−1], with a root mean square of 2.55. On their own k-mesh, these sums have 0.18 states per eV and atom at the Fermi level.", "The resistivity times λ is 29.0 × 10⁻¹⁶ Ω m² at 3° from a, 249 at 16° from [011] and 476 at 21° from the normal to the ac plane, with a harmonic mean of 73.9.", "Its free electrons move almost only along one direction. Such a metal often opens a gap by a Peierls distortion, which needs a larger cell or less symmetry than the relaxation allows.", "The remaining notes are on the crystal's structure and ground state.", "The crystal's relaxation moved far from the starting structure.", "In our runs, under 1% of the halogen-rich crystals that began from a measured structure were metals without moments. So the real crystal may distort, split its valences or take moments, and have a gap, though HSE06 seldom opened one in such a metal's own structure."]}, "run_times": {"this_property": ["r²SCAN+rVV10 single point with band energies, 8 runs (8 atoms, 144 k-points): from 27 s (bands at 123 k-points) to 71 s (bands at 1,276 k-points) on 16 vCPUs (Intel Xeon), summing to 6.3 min.", "BoltzTraP2, band interpolation and Boltzmann transport, 4 runs (8 atoms, 2 bands): from 3 s (123 irreducible k-points) to 38 s (2,551 irreducible k-points) on 4 vCPUs (AMD EPYC), summing to 49 s.", "Together these used 1.7 vCPU-hours."]}}